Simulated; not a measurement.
{"formula": "Rb8ZrMo6O24", "space_group": "C2/m", "property": "Bader charges", "method": {"name": "r²SCAN, with Bader's analysis of the density", "program": "our DFT code", "known_error": "In our tests on over 100 crystals, our DFT code's and VASP's mean charges of an element differed by 0.01 e in the median, and by about 0.3 e at most, in perchlorates, where our DFT code's match a calculation with all the electrons."}, "notes": ["Sites are numbered by element in the order of the structure's list, and are given only where an element's atoms differ by 0.05 e or more.", "A Bader charge is not an oxidation state: in a salt it's usually smaller, and in an alloy it also counts how the atoms share the space.", "Our own script averages the atoms' charges, and gives any maximum of the density on a bond between two like atoms of a non-metal or metalloid to those atoms.", "The remaining notes are on the crystal's structure and ground state.", "In a wide-gap oxide of Ti, V, Nb, Ta, Mo or W, the gap in r²SCAN is typically 0 to 15% below the measured edge of absorption, by our tests."], "structure": {"cell": {"a": 9.975, "b": 18.898, "c": 7.962, "beta": 107.74}, "sites": [["Rb", "4g", 0, 0.3379, 0], ["Rb", "4i", 0.21, 0, 0.1547], ["Rb", "8j", 0.1899, 0.3258, 0.6052], ["Zr", "2c", 0, 0, 0.5], ["Mo", "4i", 0.3906, 0, 0.7098], ["Mo", "8j", 0.1005, 0.157, 0.7939], ["O", "4i", 0.219, 0, 0.535], ["O", "4i", 0.352, 0, 0.9086], ["O", "8j", 0.0087, 0.2311, 0.2685], ["O", "8j", 0.0089, 0.4254, 0.3044], ["O", "8j", 0.0075, 0.076, 0.6939], ["O", "8j", 0.1686, 0.1483, 0.0239], ["O", "8j", 0.2402, 0.1709, 0.7103]], "relaxed_in": "r²SCAN", "starting_structure": "a calculated one from the Materials Project"}, "values": {"mean_charges_e": {"Rb": 0.89, "Zr": 2.75, "Mo": 2.69, "O": -1.08}, "charges_of_unlike_sites_e": {"O1": -1.21, "O2": -1.02, "O3": -1.04, "O4": -1.05, "O5": -1.21, "O6": -1.06, "O7": -1.02}, "mean_basin_volumes_Å3": {"Rb": 25.6, "Zr": 10.3, "Mo": 11.2, "O": 18.0}}, "ground_state": {"method": "r²SCAN", "program": "our DFT code", "energy_above_hull_meV_per_atom": 0, "magnetic_order": "none"}, "run_times": {"this_property": ["Our DFT code, r²SCAN single point with Bader charges (39 atoms, 60 k-points): 29 s on 16 vCPUs (AMD EPYC)."]}}